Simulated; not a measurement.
{"formula": "Ba2LaRuO6", "space_group": "C2/m", "property": "surface energy and band edges", "of": {"face": "(1 0 0)", "terminations": ["2 O, with LaRu at 0.24 Å beneath it as cut", "O, with 2 Ba at 0.20 Å beneath it as cut"]}, "method": {"name": "r²SCAN on a slab, with HSE06 for the band edges that are marked so", "program": "dft", "known_error": "We haven't tested such a face's values against measurement."}, "notes": ["The slab was started in the crystal's magnetic order, and no other was tried at the face.", "The moments are sizes, for each element's outermost atoms, however deep those lie. Each is within a sphere whose radius is about 0.4 of its atom's shortest bond, so a change in that bond at the face changes the value by that alone.", "The cut breaks 21.8 Ba–O (2.84 to 3.25 Å), 2.7 La–O (2.35 Å) and 2.7 Ru–O (1.96 Å) bonds per nm², for the two new faces together.", "The slab's two sides differ, so its energy and stress are their means, and any pair of numbers is in the order of the terminations.", "The slab's atoms weren't shaken in DFT, so any distortion that orders the orbitals at the face may have been missed. In our tests with a U on six faces whose ions have a choice of orbitals, shaking lowered two surface energies, by 12 and 23%.", "The slab is bare and stoichiometric. A learned potential (PET-OMat) chose its cut and starting positions, from which r²SCAN relaxed it, with its middle held. A reconstruction may have been missed.", "The remaining notes are on the crystal's structure and ground state.", "r²SCAN can choose the wrong magnetic order, or give one to a crystal that really has none."], "caution": "The crystal's structure or ground state is in some doubt; see the notes after the results.", "values": {"mean_surface_energy_J_per_m2": 0.93, "ionisation_energy_eV": null, "electron_affinity_eV": null, "mean_tensile_surface_stress_averaged_over_directions_N_per_m": 1.2, "outer_atoms_move_out_from_slab_middle_A": [{"O": -0.26}, {"O": -0.07}], "moment_within_spheres_of_topmost_atoms_μB": [{"Ru": 1.37}, {"Ru": 1.58}], "their_moment_within_spheres_in_the_crystal_μB": [{"Ru": 1.61}, {"Ru": 1.61}]}, "structure": {"cell": {"a": 10.446, "b": 6.027, "c": 6.098, "beta": 125.24}, "sites": [["Ba", "4i", 0.2477, 0, 0.7443], ["La", "2a", 0, 0, 0], ["Ru", "2d", 0, 0.5, 0.5], ["O", "4i", 0.2738, 0, 0.2219], ["O", "8j", 0.0278, 0.2709, 0.3029]], "relaxed_in": "r²SCAN", "starting_structure": "a measured one from the Crystallography Open Database", "slab": {"atoms": 60, "thickness_A": 25.6, "surface_cell": {"a": 6.03, "b": 6.1, "gamma": 90.0}}}, "ground_state": {"method": "r²SCAN", "program": "dft", "energy_above_hull_meV_per_atom": 0, "magnetic_order": "antiferromagnetic"}, "notes_on_the_results": {"notes": ["Once relaxed, the slab seems to have an electric field inside, which tilts its levels from one face to the other. So its levels are unreliable, and aren't given as values.", "The remaining notes are on the crystal's structure and ground state.", "The crystal's relaxation began in space group P-1 with 10 atoms in the primitive cell, and ended within 0.03 Å of the higher symmetry of space group C2/m.", "Without a U, the gap in r²SCAN of a compound with moments on an open d shell can be several times too narrow.", "The ground state leaves out spin–orbit coupling, which is strong on Ru, and can change or remove the moments, and with them the order and any gap."]}, "run_times": {"this_property": ["The learned potential PET-OMat, first guess at the structure, which DFT may not use (20 atoms): 8 s on 4 vCPUs (Intel Xeon).", "The learned potential PET-OMat, screening and relaxations of candidate slabs, 3 runs (at most 96 atoms): from 79 s (1 face) to 5.4 min (12 faces) on 16 vCPUs (Intel Xeon), summing to 8.2 min.", "r²SCAN single point, 17 runs (spin-polarised): from 8 s (20 atoms, 40 k-points) to 5.6 min (100 atoms, 16 k-points, cell with vacuum) on 16 vCPUs (AMD EPYC), summing to 24 min.", "r²SCAN relaxation in a fixed cell, 6 runs (spin-polarised, cell with vacuum): from 48 s (60 atoms, 4 k-points, 5 steps) to 3.9 min (100 atoms, 4 k-points, 7 steps) on 16 vCPUs (AMD EPYC), summing to 14 min.", "r²SCAN single point with band energies, 4 runs (spin-polarised): from 10 s (20 atoms, 24 k-points, bands at 1 k-point) to 7.9 min (100 atoms, 16 k-points, bands at 20 k-points, cell with vacuum) on 16 vCPUs (AMD EPYC), summing to 20 min.", "HSE06 single point with band energies (20 atoms, 24 k-points, bands at 3 k-points, spin-polarised): 53 s on 16 vCPUs (AMD EPYC).", "HSE06 single point, unfinished, 2 runs (60 atoms, spin-polarised, cell with vacuum): 5.0 h (4 k-points) and 5.0 h (6 k-points) on 16 vCPUs (AMD EPYC).", "HSE06 single point (40 atoms, 9 k-points, spin-polarised, cell with vacuum): 45 min on 16 vCPUs (AMD EPYC).", "Together these used 190 vCPU-hours.", "These runs were for 3 cuts of its faces together."]}}